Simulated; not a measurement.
{"material": "amorphous Si₆₉Mg₁₉B₁₂ oxide", "family": "silicate glasses and oxynitrides", "design": {"base": "Si", "second": "Mg", "second_percent": 19, "third": "B", "third_percent": 12, "fourth": null, "fourth_percent": 0, "nitrogen": 0}, "nominal_atomic_percent": {"B": 4.36, "Mg": 6.91, "O": 63.64, "Si": 25.09}, "method": "The learned potential PET-MAD-S 1.6 cooled 6 melts of about 100 atoms (starting temperature 4000 to 4500 K) at 110 to 120 K/ps, with its pressure corrected to DFT's, to 45% of their starting temperature, and then to 300 K in a few ps. r²SCAN+rVV10 then relaxed each glass's atoms and volume at 0 K. Springs kept the hot anions from pairing. So fast a quench leaves more disorder than a real glass has, and the composition may really crystallise or unmix. VASP then calculated the cells in r²SCAN+rVV10 at one k-point, without spin. A cell counts as relaxed if no force is over 0.15 eV/Å. A learned potential proposes how the ions follow a strain or a field, and directions in which it slides are pinned. That can leave one cell's modulus a fifth too high. The moduli are Voigt's averages, an upper bound. Neighbours are counted within 1.32 times the cation's usual distance to its three nearest anions, and their means are over the cations. The mean bond length averages each kind of bond's median. The formation energy is from the elements' crystals and molecules, whose runs had their own cutoff and k-meshes, with no correction. The electrons' responses are plain r²SCAN's. The spectrum is of independent electrons on a finer mesh, with the empty bands raised by HSE06's shift. Tauc's line is fitted where α is 30,000 to 200,000 per cm, and no gap is given where it ends well below the cells' lowest transitions. The index is at 633 nm, from ε∞ in a finite field, with that spectrum's dispersion.", "check_against_measurements": {"summary": "Against measurements on dense films and bulk glasses of oxides and oxynitrides, this method's mean error, and its root-mean-square error in a change, were: density 1% low and 5% (45 cases); Young's modulus 18% low and 21% (29 cases); index 1% high and 3% (34 cases); dielectric constant κ 3% low and 37% (76 cases); Tauc gap 13% low and 23% (31 cases, and 1 with no value). Over amorphous materials of all sorts, they were 1% high and 2% for 50 bond lengths, and 1% high and 13% for 53 coordination numbers. No formation energy or thermal conductivity was compared.", "properties": {"density": {"bar": "met", "least_change_taken_as_resolved": "12%"}, "Young's modulus": {"bar": "missed, with an error in a change of 21% (23% among films), against a bar of 11% and 64% for predicting no change", "least_change_taken_as_resolved": "26%"}, "refractive index": {"bar": "missed, with an error in a change of 4.1% among films, against a bar of 3.5% and 19% for predicting no change", "least_change_taken_as_resolved": "7%"}, "dielectric constant κ": {"bar": "missed, with an error in a change of 37% (45% among films), against a bar of 15% and 90% for predicting no change", "least_change_taken_as_resolved": "57%"}, "Tauc gap": {"bar": "missed, with an error in a change of 23%, against a bar of 9% and 39% for predicting no change", "least_change_taken_as_resolved": "26%"}, "mean bond length": {"bar": "missed, with an error in a change of 2.7% among films, against a bar of 2% and 22% for predicting no change", "least_change_taken_as_resolved": "4%"}, "mean coordination number": {"bar": "missed, with an error in a change of 13% (15% among films), against a bar of 10% and 69% for predicting no change", "least_change_taken_as_resolved": "17%"}}}, "density_g_per_cm3": {"mean": 2.35, "standard_error": 0.019, "cells": 6}, "youngs_modulus_gpa": {"mean": 68.997, "standard_error": 2.711, "cells": 6}, "refractive_index": {"mean": 1.509, "standard_error": 0.006, "cells": 4}, "static_dielectric_constant": {"mean": 4.696, "standard_error": 0.111, "cells": 4}, "tauc_gap_ev": {"mean": 6.876, "standard_error": 0.08, "cells": 4}, "mean_coordination": {"mean": 4.018, "standard_error": 0.032, "cells": 6}, "mean_bond_length_angstrom": {"mean": 1.688, "standard_error": 0.004, "cells": 6}, "formation_energy_ev_per_atom": {"mean": -2.905, "standard_error": 0.004, "cells": 6}, "reuss_lower_bound_on_youngs_modulus_gpa": 58.635, "neighbours": {"B": {"O": {"number": 3.038, "median_distance_angstrom": 1.369}}, "Mg": {"O": {"number": 4.659, "median_distance_angstrom": 2.033}}, "O": {"B": {"number": 0.208, "median_distance_angstrom": 1.369}, "Mg": {"number": 0.503, "median_distance_angstrom": 2.033}, "Si": {"number": 1.584, "median_distance_angstrom": 1.62}}, "Si": {"O": {"number": 4.013, "median_distance_angstrom": 1.62}}}, "spectrum": {"note": "Near and below the gap it includes the defect states that so fast a quench leaves.", "photon_energy_ev": [5.9, 6.4, 6.9, 7.4, 7.9, 8.4, 8.9, 9.4, 9.9], "epsilon_2": [0.001, 0.01, 0.053, 0.103, 0.16, 0.289, 0.495, 0.745, 1.054]}, "notes_on_the_results": {"remarks": ["HSE06's highest filled and lowest empty levels at Γ, which may be a defect's, lie 6.15, 5.92, 6.06, 6.29 eV apart in the cells. It puts the six levels on each side of the gap 1.13 eV further apart, on average, than r²SCAN does.", "Tauc's line is fitted to the cells' mean r²SCAN spectrum of independent electrons, raised by that much, where α is 30,000 to 200,000 cm⁻¹. α first reaches 10,000 cm⁻¹ at 6.85 eV and 100,000 cm⁻¹ at 8.70 eV.", "The cells' own indices are 1.498, 1.518, 1.519, 1.500, and those cells' mean density is 2.366 g/cm³."]}, "run_times": ["melt and quench on the learned potential PET-MAD-S 1.6 (with VASP's single points, to correct its pressure), 6 runs (99 to 102 atoms): 6,117 to 7,112 s each on 4 vCPUs (AMD EPYC).", "r²SCAN+rVV10 relaxation in VASP, 6 runs (99 to 102 atoms): 208 to 603 s each on 16 vCPUs (AMD EPYC, Intel Xeon).", "r²SCAN response to a field in VASP, 4 runs (99 to 102 atoms): 679 to 1,525 s each on 16 vCPUs (AMD EPYC, Intel Xeon).", "r²SCAN response to a field in VASP (again, by damped steps, as the Born charges had missed their sum rule), 3 runs (99 to 102 atoms): 935 to 2,017 s each on 16 vCPUs (AMD EPYC, Intel Xeon).", "r²SCAN+rVV10 force constants in VASP, 4 runs (99 to 102 atoms): 490 to 934 s each on 16 vCPUs (AMD EPYC).", "r²SCAN+rVV10 elastic constants in VASP, 6 runs (99 to 102 atoms): 599 to 950 s each on 16 vCPUs (AMD EPYC, Intel Xeon).", "HSE06 levels in VASP, 4 runs (99 to 102 atoms): 120 to 160 s each on 16 vCPUs (AMD EPYC, Intel Xeon).", "r²SCAN optical spectrum in VASP, 4 runs (99 to 102 atoms): 369 to 833 s each on 16 vCPUs (AMD EPYC, Intel Xeon)."]}